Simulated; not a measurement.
{"formula": "ScSe2", "space_group": "C2/m", "property": "relaxed structure and formation energy", "method": {"name": "r²SCAN", "program": "dft", "known_error": "On compounds other than oxides and halides in our tests, it missed measured formation enthalpies by 0.06 eV per atom and volumes by 1.6% on average. Its competing phases and elements may have used one too. Put on one zero, their energies agreed within 0.13 meV per atom in nine of ten, but about one magnetic run in fifty ended in another state."}, "notes": ["A learned potential took the relaxation's first steps, and DFT finished it. No distortion of lower symmetry was looked for, except any that an order of spins or orbitals brings, so the crystal may be unstable against one.", "The hull is built from a list of measured and predicted phases of these elements, in the same method. Most of those were relaxed by a learned potential and then loosely by DFT, which in a few left the potential's cell as it was.", "In our tests the cohesive energies of 22 transition metals missed by 0.4 eV per atom on average, and a compound carries its elements' errors in proportion.", "A label such as Se1 counts that element's sites, in the structure's order.", "The formation energy is relative to hcp Sc (ferromagnetic in r²SCAN, unlike the real metal; the moments lower that metal by about 40 meV per Sc atom) and trigonal Se.", "The gap in r²SCAN is typically 20 to 30% too narrow, by our tests."], "structure": {"cell": {"a": 9.176, "b": 4.151, "c": 7.324, "beta": 95.02}, "sites": [["Sc", "4i", 0.1823, 0, 0.2171], ["Se", "4i", 0.1299, 0, 0.8503], ["Se", "4i", 0.3815, 0, 0.548]], "relaxed_in": "r²SCAN", "before_relaxation": {"source": "a calculated one from the Alexandria database", "space_group": "C2/m", "cell": {"a": 9.192, "b": 4.194, "c": 7.319, "beta": 94.91}, "sites": [["Sc", "4i", 0.1824, 0, 0.2168], ["Se", "4i", 0.1294, 0, 0.8482], ["Se", "4i", 0.3801, 0, 0.5495]]}}, "values": {"formation_energy_eV_per_atom": -1.544, "energy_above_hull_meV_per_atom": 98, "cohesive_energy_eV_per_atom": 4.57, "band_gap_eV": 1.38, "gap_is_direct": false, "least_direct_gap_eV": 1.46, "density_g_per_cm3": 4.85, "volume_Å3_per_atom": 23.16, "magnetic_order": "none", "dimensions_of_bonding": 3, "is_polar": false, "nearest_neighbours_Å": {"Se–Se": 2.34, "Sc–Se": 2.69}, "neighbours": {"Sc": "7 Se at 2.69 to 2.91 Å", "Se1": "4 Sc (1 at 2.69, 2 at 2.77 and 1 at 2.86 Å)", "Se2": "1 Se at 2.34 Å and 3 Sc (2 at 2.79 and 1 at 2.91 Å)"}, "lowest_mixture_of_other_formulas": [{"formula": "Sc2Se3", "space_group": "Fddd", "share_of_atoms": 0.833, "formation_energy_eV_per_atom": -1.97, "structure_is_from": "the Materials Project"}, {"formula": "Se", "share_of_atoms": 0.167}], "energy_above_that_mixture_meV_per_atom": 98}, "notes_on_the_results": {"notes": ["Through its 7 Se, Sc shares edges with 7 Sc, and corners with 4 Sc.", "Another structure of this formula, one from Alexandria in space group C2/m too but with its atoms arranged differently, lies 40 meV per atom below the crystal. That structure has a formation energy of −1.584 eV per atom and 24.5 Å³ per atom, and is listed with 6 atoms in its primitive cell. On its own mesh of k-points, that structure's gap is 0.4 eV in r²SCAN (a full calculation, which looks between those k-points, may find it up to 1 eV narrower, or closed).", "No moments survive from a start with parallel spins.", "The band gap is indirect, from a point near k = (0.83, 0.07, 0.27) to a point near k = (0.93, 0, 0.17). At their nearest, the two edges' k-points lie 0.14 Å⁻¹ apart. The least direct gap lies at a point near k = (0.92, 0.05, 0.26). Here k is in the reciprocal axes of the conventional cell."]}, "run_times": {"relaxation_and_ground_state": ["The learned potential PET-MAD, first guess at the structure, which DFT may not use (6 atoms): 9 s on 4 vCPUs (Intel Xeon).", "r²SCAN single point, 2 runs (6 atoms): 10 s (72 k-points, spin-polarised) and 14 s (288 k-points) on 4 vCPUs (AMD EPYC).", "r²SCAN relaxation (6 atoms, 72 k-points, 7 steps): 12 s on 4 vCPUs (AMD EPYC).", "r²SCAN single point with band energies, 4 runs (6 atoms, 72 k-points): from 9 s (bands at 36 k-points) to 11 s (bands at 142 k-points) on 4 vCPUs (AMD EPYC), summing to 39 s.", "Together these used 5.6 vCPU-minutes."]}}